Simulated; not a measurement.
{"formula": "SrZrWO6", "space_group": "P-31c", "property": "Seebeck coefficient against doping and temperature", "of": {"carriers": "electrons"}, "method": {"name": "Boltzmann equation at a constant relaxation time, on r²SCAN's bands with spin–orbit coupling", "program": "The DFT code and BoltzTraP2 26.3.1", "known_error": "In our only tests with gaps over 1 eV in r²SCAN, on three oxides and TiCoSb, whose gaps reach 2.2 eV, it fell short of all 14 measured coefficients, typically by a third. Our checks add no k-points between the lines that a note describes, so a value can occasionally be off by several times what they show, above all where many bands cross near an edge, as in a supercell."}, "notes": ["Each mass is that of one parabolic band with as many electrons and the same conductivity or Seebeck coefficient.", "The values without an axis are for grains of all orientations side by side.", "While one sign of carrier conducts, the coefficient depends on how the relaxation time changes with energy, and not on its length. The second set of values has scattering in proportion to the density of states, which in doped crystals missed measurements by more, nearly always falling short, and sometimes had the wrong sign.", "Doping only moves the Fermi level in the static crystal's bands, which is crude at 10²¹ per cm³. Phonon drag and polarons are left out, and whether the crystal can be so doped or so heated isn't calculated.", "The remaining notes are on the crystal's structure and ground state.", "In a wide-gap oxide of Ti, V, Nb, Ta, Mo or W, the gap in r²SCAN is typically 0 to 15% below the measured edge of absorption, by our tests."], "caution": "Some of these results are doubtful; see the notes after them.", "values": {"net_doping_per_cm3": [1e+18, 1e+19, 1e+20, 1e+21], "seebeck_coefficient_microvolt_per_K": {"300 K": [-689, -491, -300, -134], "600 K": [-790, -591, -393, -200], "900 K": [-832, -634, -436, -239]}, "seebeck_coefficient_with_scattering_by_density_of_states_microvolt_per_K": {"300 K": [-591, -393, -199, -27], "600 K": [-712, -513, -315, -124], "900 K": [-776, -578, -380, -186]}, "seebeck_coefficient_by_axis_microvolt_per_K": {"a": {"300 K": [-696, -498, -306, -139], "600 K": [-791, -592, -395, -200], "900 K": [-833, -634, -436, -239]}, "c": {"300 K": [-675, -478, -286, -123], "600 K": [-786, -588, -390, -199], "900 K": [-831, -632, -434, -238]}}, "conductivity_over_relaxation_time_1e18_per_ohm_m_s": {"300 K": [0.0043, 0.043, 0.4, 2.8], "600 K": [0.0018, 0.017, 0.17, 1.5], "900 K": [0.0011, 0.011, 0.11, 1.0]}, "conductivity_over_relaxation_time_by_axis_1e18_per_ohm_m_s": {"a": {"300 K": [0.0043, 0.043, 0.4, 2.9], "600 K": [0.0018, 0.018, 0.18, 1.6], "900 K": [0.0012, 0.012, 0.11, 1.1]}, "c": {"300 K": [0.0043, 0.042, 0.39, 2.5], "600 K": [0.0016, 0.016, 0.16, 1.4], "900 K": [0.001, 0.01, 0.1, 0.93]}}, "fermi_level_above_the_conduction_band_bottom_eV": {"300 K": [-0.14, -0.08, -0.02, 0.05], "600 K": [-0.38, -0.26, -0.14, -0.01], "900 K": [-0.62, -0.44, -0.26, -0.08]}, "conductivity_mass_in_electron_masses": {"300 K": [6.6, 6.6, 7.0, 10], "600 K": [16, 16, 16, 19], "900 K": [25, 25, 26, 28]}, "seebeck_mass_in_electron_masses": {"300 K": [4.5, 4.6, 4.7, 5.2], "600 K": [5.0, 4.9, 4.9, 4.8], "900 K": [4.6, 4.6, 4.6, 4.4]}, "highest_power_factor_over_relaxation_time_1e10_W_per_m_K2_s": {"300 K": 5.4, "600 K": 5.9, "900 K": 5.7}, "doping_at_that_power_factor_per_cm3": {"300 K": 5e+20, "600 K": 1e+21, "900 K": 1e+21}, "seebeck_coefficient_at_that_power_factor_microvolt_per_K": {"300 K": -176, "600 K": -200, "900 K": -239}, "gap_of_these_bands_eV": 3.9}, "structure": {"cell": {"a": 5.379, "c": 10.501}, "sites": [["Sr", "2b", 0, 0, 0], ["Zr", "2c", "1/3", "2/3", 0.25], ["W", "2d", "2/3", "1/3", 0.25], ["O", "12i", 0.0231, 0.3895, 0.6465]], "relaxed_in": "r²SCAN", "starting_structure": "a calculated one from the Alexandria database"}, "ground_state": {"method": "r²SCAN", "program": "dft", "energy_above_hull_meV_per_atom": 105, "magnetic_order": "none"}, "notes_on_the_results": {"notes": ["The electrons are so heavy that they may hop rather than move in bands, which the calculation assumes.", "The bands have a gap of 3.90 eV, against a gap of 3.98 eV without spin–orbit coupling.", "Within 0.3 eV of their bottom, the conduction bands have minima at Γ (one valley), at M (one valley, 0.07 eV higher), at L (3 valleys, 0.11 eV higher), at a point near k = (0.67, −0.33, 0.28) (2 valleys, 0.23 eV higher) and further off at other points. Here k is in the reciprocal axes of the conventional cell. Valleys with a barrier of under 15 meV between them count as one. Where two bands cross, the interpolation can make the crossing look like a valley.", "The sums count the calculated bands' states within 1.2 eV of the band edges, with BoltzTraP2's limit on the Fermi function's argument (fd._FD_XMAX) set to 60. For the second set, our script finds the mean squared velocity at each energy in bins of 0.005 meV, on up to eight randomly shifted k-meshes.", "BoltzTraP2 interpolated the bands from 109 k-points that symmetry leaves distinct, and misses further points near the edges by about 3 meV. The crystal's lattice planes lie up to 10.5 Å apart, so each k-point near a band edge was put on a line of 16 across the zone, at right angles to those planes. As a check, the sums were repeated with lines of half as many, and with a Fourier series that is smoother from one line to the next, each time with other random shifts. That changes the given tables of Seebeck coefficients and conductivities by 3% or less, with a coefficient's size taken as at least 86 μV/K and at most 500.", "The highest power factor is sought among the dopings of 10¹⁷ to 10²¹ per cm³ that give the coefficient the carriers' own sign, and leave the Fermi level within 0.5 eV of the gap. At 600 and 900 K it is still rising at one of those limits."]}, "run_times": {"this_property": ["r²SCAN+SOC single point with band energies, 2 runs (18 atoms, 48 k-points): 21 s (bands at 28 k-points) and 26 s (bands at 35 k-points) on 16 vCPUs (Intel Xeon).", "r²SCAN+SOC single point with band energies (18 atoms, 48 k-points, bands at 84 k-points): 77 s on 16 vCPUs (Intel Xeon).", "BoltzTraP2, band interpolation and Boltzmann transport, 3 runs (18 atoms, 21 bands): from 36 s to 62 s (both of those: 109 irreducible k-points) on 4 vCPUs (AMD EPYC), summing to 2.6 min.", "BoltzTraP2, band interpolation and search for valleys (18 atoms, 21 bands, 31 irreducible k-points): 2 s on 4 vCPUs (AMD EPYC).", "Together these used 43 vCPU-minutes."]}}